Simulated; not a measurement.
{"formula": "C4H4N6S4Zn", "space_group": "P2_12_12_1", "property": "spin–orbit splittings at the band edges", "method": {"name": "r²SCAN with spin–orbit coupling", "program": "dft", "known_error": "In our tests on 11 semiconductors with no atom heavier than tellurium, r²SCAN's split-off energies were typically 5% under the measured ones (in Carrier and Wei, arXiv:cond-mat/0403409), while its gaps are usually too narrow, and its spin splittings have had only one test against measurement (Sakano et al., arXiv:1205.3005)."}, "notes": ["The bands, and so the gap, were made self-consistent with spin–orbit coupling, with no atom moved.", "Coordinates of k are in the reciprocal axes of the conventional cell.", "The remaining notes are on the crystal's structure and ground state.", "The gap in r²SCAN+rVV10 is typically 20 to 30% too narrow, by our tests."], "structure": {"cell": {"a": 8.119, "b": 11.028, "c": 11.093}, "sites": [["Zn", "4a", 0.115, 0.1231, 0.1412], ["C", "4a", 0.0536, 0.392, 0.1042], ["C", "4a", 0.1535, 0.0865, 0.6042], ["C", "4a", 0.1893, 0.5589, 0.2074], ["C", "4a", 0.2449, 0.8533, 0.9085], ["N", "4a", 0.0398, 0.5326, 0.2477], ["N", "4a", 0.0357, 0.9386, 0.3107], ["N", "4a", 0.0792, 0.0711, 0.7103], ["N", "4a", 0.1638, 0.9443, 0.9533], ["N", "4a", 0.2218, 0.9797, 0.0635], ["N", "4a", 0.2177, 0.3523, 0.7528], ["H", "4a", -0.0089, 0.1321, 0.7332], ["H", "4a", 0.1399, 0.0301, 0.7791], ["H", "4a", 0.0937, 0.3531, 0.7411], ["H", "4a", 0.2401, 0.6923, 0.3268], ["S", "4a", -0.0007, 0.2664, 0.0181], ["S", "4a", 0.0961, 0.198, 0.502], ["S", "4a", 0.2009, 0.7839, 0.7729], ["S", "4a", 0.2447, 0.4674, 0.0868]], "relaxed_in": "r²SCAN+rVV10", "starting_structure": "a measured one from the Crystallography Open Database"}, "values": {"r²SCAN_gap_without_the_coupling_eV": 3.33, "r²SCAN_gap_with_the_coupling_eV": 3.33, "valence_top_at": "near k = (0.17, 0, 0)", "conduction_bottom_at": "near k = (0, 0.33, 0)", "valence_spin_splitting_meV": 0, "conduction_spin_splitting_meV": 2}, "ground_state": {"method": "r²SCAN+rVV10", "program": "dft", "energy_above_hull_meV_per_atom": 215, "magnetic_order": "none"}, "notes_on_the_results": {"notes": ["Without the coupling, neither edge is a threefold level that lies clear of the other bands, so no split-off energy is given.", "Spins at the valence edge: the band's two branches lie within 1 meV of each other. The edge lies 0.129 Å⁻¹ from Γ, where time reversal makes them meet, and 3.5 meV higher than the band there. That is more than the splitting, so the edge has been moved by something else, and no linear coefficient describes it.", "Spins at the conduction edge: the band's two branches lie 2.2 meV apart. The edge lies 0.095 Å⁻¹ from the zone-boundary point k = (0, 0.5, 0), where time reversal makes them meet, and 15 meV lower than the band there. That is more than the splitting, so the edge has been moved by something else, and no linear coefficient describes it."]}, "run_times": {"this_property": ["r²SCAN single point, 2 runs (76 atoms): 15 s (12 k-points) and 35 s (54 k-points) on 16 vCPUs (AMD EPYC).", "r²SCAN single point with band energies, 2 runs (76 atoms, 12 k-points): 37 s (bands at 18 k-points) and 75 s (bands at 48 k-points) on 16 vCPUs (AMD EPYC).", "r²SCAN+SOC single point with band energies (76 atoms, 12 k-points, with a search for the band edges over many further k-points): 8.4 min on 16 vCPUs (AMD EPYC).", "Together these used 3.0 vCPU-hours."]}}